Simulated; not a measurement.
{"molecule": "AsH2(SiH3)", "what": "The cross section and rate for the ionisation of (silyl)arsine by electrons, with its polarisability, in the gas", "formula": "H5AsSi", "ligands": {"SiH3": "silyl"}, "about": "Each species is calculated as one molecule in vacuum, in its lowest form found. Molecules are chosen to fill series, and some have never been made.", "series": ["The ions of MH2(SiH3), in the gas", "The ions of AsH2X, in the gas", "The ions of AsHₙ(SiH3), in the gas", "The ions of AsH₃₋ₙ(SiH3)ₙ, in the gas"], "method": {"structure": "The lowest form found of the neutral, a singlet, from starts that the learned potential OrbMol-v2 proposed. It was relaxed in ωB97X-D3(BJ), in PySCF.", "cross_section": "The binary-encounter-Bethe (BEB) model of Kim and Rudd (Phys. Rev. A 50, 3954), a formula with no fitted constant, on the binding and kinetic energies of Hartree–Fock orbitals from PySCF 2.15.1. Those are in def2-TZVP. The level with the largest share (95%) of the orbital that ωB97X-D3(BJ)'s ion lacks is moved to ωB97M-V's vertical ionisation energy, as is any that lies above that, and the others keep Hartree–Fock's energies, which are often too deep. The rates depend strongly on those levels, so they're rougher than the peak. It's the total over all the ions that a collision gives, but leaves out excitation followed by autoionisation. Orbitals of like energies are listed together. Atoms beyond Ne have that basis uncontracted, and SBKJC core potentials, after Huo and Kim (Chem. Phys. Lett. 319, 576). Ionisation from those cores is left out.", "on_G₀W₀'s_levels": "The same sum, on ωB97X-D3(BJ)'s orbitals in that basis, with their binding energies from PySCF's G₀W₀ (density-fitted, by analytic continuation), and with no level moved. Each estimates a band of the photoelectron spectrum, without spin–orbit coupling, though beyond about 20 eV a real band often breaks up into satellites. Levels that DFT puts deeper than 40 eV only keep DFT's energies, and are marked so. A level's make-up is Löwdin's, in the free atoms' orbitals.", "dipole_and_polarisability": "ωB97M-V without its VV10 term, in PySCF, with all electrons in x2c-TZVPPall and diffuse functions. The polarisability is the electronic part alone, from the dipole in small static fields."}, "checks_against_measurements": ["On 13 measured peak cross sections of main-group molecules (etchants, CO2 and halides of Si, Ga, Ge and Sn), BEB on Hartree–Fock's levels is off by a mean of 1.54 Å² (20.6%), and it misses the limits that were set beforehand (20% in values, 50% in their differences, and 85% of those with the right sign). Its mean signed error is -9.8%, and its largest is 3.71 Å². Its differences between related molecules are 38% off, and 10 of the 11 that are clearly not zero have the right sign. On those 13, BEB on G₀W₀'s levels is off by 22.7%, and misses the limits too. On 7 more (alcohols, oxides of nitrogen and C2H2), which are too few to judge, the two are off by 12.5% and 20.6%, or 16.1% and 19.5% with a rough value for SiMe4.", "The rates, and the cross sections away from the peak, aren't checked.", "On 240 measured photoelectron bands up to 20 eV, of 50 small closed-shell molecules with no metal (matched in order), G₀W₀ is off by a mean of 0.24 eV (1.6%) and at most 1.0 eV, which passes the limit of 3% that was set beforehand. On 58 measured first bands of closed shells, many with heavy atoms, G₀W₀ is off by a mean of 0.15 eV (1.3%) and at most 0.5 eV, which passes the limit of 3% that was set beforehand. Radicals' aren't checked.", "On 16 measured polarisabilities (of hydrides, halides, three metallocenes and OsO4), ωB97M-V is off by a mean of 0.31 Å³ (3.6%), which passes the limit of 6% that was set beforehand, as do its trends. It had no case like this one, so this counts as unchecked."], "vertical_ionisation_energy_eV": {"ωB97M-V": 9.7, "PBE0-D3(BJ)": 9.68, "r²SCAN-D4": 9.69, "B2GP-PLYP-D3(BJ)": 9.68, "CCSD(T)": 9.76}, "Hartree–Fock_orbitals_[binding_eV,kinetic_eV,electrons]": [[9.8, 13.3, 2, "moved to the ionisation energy"], [11.7, 14.7, 2], [12.9, 15.6, 2], [13.5, 13.9, 2], [14.0, 13.6, 2], [19.1, 10.0, 2], [23.0, 8.7, 2]], "BEB_cross_section_Å²": {"10 eV": 0.0647, "12 eV": 0.552, "15 eV": 1.94, "20 eV": 4.39, "30 eV": 7.43, "50 eV": 9.19, "70 eV": 9.15, "100 eV": 8.42, "200 eV": 6.14, "500 eV": 3.37, "1000 eV": 1.99}, "its_peak": {"eV": 58, "Å²": 9.27}, "BEB_rate_coefficient_for_Maxwellian_electrons_m³_per_s": {"kT = 2 eV": {"value": 3.2e-16, "with_the_methods'_highest_and_lowest_ionisation_energies": [3.1e-16, 3.2e-16]}, "kT = 3 eV": {"value": 2.5e-15, "with_the_methods'_highest_and_lowest_ionisation_energies": [2.5e-15, 2.5e-15]}, "kT = 5 eV": {"value": 1.6e-14, "with_the_methods'_highest_and_lowest_ionisation_energies": [1.6e-14, 1.6e-14]}, "kT = 10 eV": {"value": 7.5e-14, "with_the_methods'_highest_and_lowest_ionisation_energies": [7.5e-14, 7.5e-14]}}, "on_G₀W₀'s_levels": {"G₀W₀_levels_[binding_eV,kinetic_eV,electrons,make-up]": [[9.8, 13.5, 2, "68% As 4p"], [11.4, 14.9, 2, "41% As 4p, 33% H 1s"], [12.4, 15.7, 2, "62% H 1s, 21% Si 3p"], [13.0, 13.7, 2, "50% H 1s, 37% Si 3p"], [13.4, 13.6, 2, "49% H 1s, 31% As 4p"], [17.6, 9.9, 2, "43% H 1s, 40% Si 3s"], [20.5, 8.8, 2, "56% As 4s, 25% H 1s"]], "BEB_cross_section_Å²": {"10 eV": 0.0384, "12 eV": 0.55, "15 eV": 2.16, "20 eV": 4.78, "30 eV": 8.04, "50 eV": 9.81, "70 eV": 9.71, "100 eV": 8.9, "200 eV": 6.45, "500 eV": 3.53, "1000 eV": 2.08}, "its_peak": {"eV": 56, "Å²": 9.87}, "BEB_rate_coefficient_for_Maxwellian_electrons_m³_per_s": {"kT = 2 eV": 3.3e-16, "kT = 3 eV": 2.7e-15, "kT = 5 eV": 1.7e-14, "kT = 10 eV": 8.1e-14}, "agreement": "Its first level, at 9.81 eV, is 1% above ωB97M-V's vertical ionisation energy. Its peak is 7% above that on Hartree–Fock's levels, and its rate at kT = 3 eV is 7% above theirs."}, "in_ωB97M-V": {"dipole_moment_D": 0.28, "mean_polarisability_Å³": 9.63}, "atoms_in_ωB97X-D3(BJ)_Å": "As 0.000 0.000 0.000; H -0.224 -1.148 0.965; H 0.166 1.009 1.120; Si 2.308 -0.404 -0.125; H 2.933 -0.607 1.203; H 2.521 -1.615 -0.953; H 2.948 0.756 -0.792", "run_times": ["ωB97X-D3(BJ) relaxations of a neutral species, with its vibrations, and its single points in four functionals and with spin–orbit coupling, and its ions at that structure, its Hartree–Fock orbitals and its dipole in small fields, in PySCF (7 atoms): 167 s on 4 vCPUs (AMD EPYC).", "ωB97X-D3(BJ) single points of a neutral and its cation, with the neutral's Hartree–Fock orbitals and G0W0 levels, in PySCF (7 atoms): 23 s on 4 vCPUs (AMD EPYC)."]}